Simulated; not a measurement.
{"formula": "C26H20N6", "space_group": "P-1", "property": "orbital make-up of the electronic states", "method": {"name": "r²SCAN+rVV10, with Löwdin's projections of the states", "program": "our DFT code", "known_error": "In our tests on 61 crystals, our DFT code and VASP agreed within 0.05 eV on a centre and 1 point on a share nine times in ten, but another choice of orbitals often changes a share by 10 to 60% of itself, and typically moves a centre by 0.1 eV, or by 0.3 for an early metal's d and 0.7 for a metal's p."}, "notes": ["Our DFT code projects the states on free atoms' orbitals, made orthogonal by Löwdin's method, and our own script averages over energy, so counts and shares are approximate.", "A shell's centre is the mean energy of the middle 80% of its filled states, over all its element's atoms, and its marks are the means around their 10% and 90% points. Its count includes its share of the bonds, so a formally empty shell has one too.", "Energies are from the valence-band top, and states are counted down to −12 eV. A shell may have gaps between its marks, so its centre is a mean and needn't be a level. Weight in a distant band can pull a mark far out, and the centre too.", "The shares of the highest filled and the lowest empty state are means over any states that are degenerate with them. Those within 0.3 eV can differ, since a flatter band nearby can outweigh that state.", "The rest of the states lies in shells that aren't named, such as most elements' outer s, or in no orbital, as between the atoms."], "caution": "Some of these results are doubtful; see the notes after them.", "structure": {"cell": {"a": 6.637, "b": 7.791, "c": 10.432, "alpha": 106.09, "beta": 96.74, "gamma": 102.31}, "sites": [["C", "2i", 0.0092, 0.3259, 0.3449], ["C", "2i", 0.0178, 0.5299, 0.702], ["C", "2i", 0.0293, 0.0049, 0.6882], ["C", "2i", 0.0678, 0.9893, 0.5478], ["C", "2i", 0.1266, 0.5668, 0.8326], ["C", "2i", 0.1796, 0.89, 0.8623], ["C", "2i", 0.2086, 0.7498, 0.9131], ["C", "2i", 0.3769, 0.4456, 0.1252], ["C", "2i", 0.4472, 0.5864, 0.2488], ["C", "2i", 0.4474, 0.7656, 0.2509], ["C", "2i", 0.4793, 0.544, 0.3761], ["C", "2i", 0.4872, 0.3658, 0.3778], ["C", "2i", 0.4928, 0.6766, 0.5017], ["H", "2i", 0.0513, 0.6103, 0.3636], ["H", "2i", 0.0969, 0.3451, 0.4441], ["H", "2i", 0.1328, 0.9909, 0.3038], ["H", "2i", 0.1355, 0.1299, 0.7609], ["H", "2i", 0.1482, 0.456, 0.8724], ["H", "2i", 0.2187, 0.9667, 0.5276], ["H", "2i", 0.2385, 0.0356, 0.9193], ["H", "2i", 0.2961, 0.7858, 1.0152], ["H", "2i", 0.4762, 0.2576, 0.2837], ["H", "2i", 0.4871, 0.8162, 0.506], ["N", "2i", 0.071, 0.8504, 0.7355], ["N", "2i", 0.3139, 0.3241, 0.0237], ["N", "2i", 0.449, 0.9187, 0.259]], "relaxed_in": "r²SCAN+rVV10", "starting_structure": "a measured one from the Crystallography Open Database"}, "values": {"filled_shells": {"C 2p": {"electrons_per_atom": 2.6, "centre_eV": -6.29, "lower_mark_eV": -10.0, "upper_mark_eV": -3.0}, "H 1s": {"electrons_per_atom": 0.6, "centre_eV": -7.39, "lower_mark_eV": -10.2, "upper_mark_eV": -4.9}, "N 2p": {"electrons_per_atom": 3.2, "centre_eV": -5.05, "lower_mark_eV": -8.6, "upper_mark_eV": -2.7}}, "shares_within_0.3_eV_of_the_valence_band_top_percent": {"C 2p": 65, "N 2p": 33, "the rest": 2}, "shares_within_0.3_eV_of_the_conduction_band_bottom_percent": {"C 2p": 73, "N 2p": 21, "H 1s": 2, "the rest": 4}, "shares_of_the_highest_filled_state_percent": {"C 2p": 66, "N 2p": 32, "the rest": 2}, "shares_of_the_lowest_empty_state_percent": {"C 2p": 72, "N 2p": 22, "H 1s": 2, "the rest": 4}}, "ground_state": {"method": "r²SCAN+rVV10", "program": "our DFT code", "energy_above_hull_meV_per_atom": 281, "magnetic_order": "none"}, "notes_on_the_results": {"notes": ["What a shell has below the lowest energy that is counted, as in the 2s bands of N, O and F, is left out, so its count can be short. That limit may run through a band here, so the marks and centres of C 2p and H 1s may depend on it.", "The remaining notes are on the crystal's structure and ground state.", "In our tests on crystals of molecules, so narrow a gap in r²SCAN+rVV10 was typically 25 to 40% narrower than HSE06's, which may itself be too narrow."]}, "run_times": {"this_property": ["Our DFT code, r²SCAN+rVV10 single point with density of states (52 atoms, 48 k-points, 432-point k-mesh for the density of states): 97 s on 16 vCPUs (AMD EPYC)."]}}